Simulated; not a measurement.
{"formula": "KAgUSe3", "space_group": "Cmcm", "property": "magnetic ground state among collinear orders", "method": {"name": "r²SCAN+rVV10", "program": "dft", "known_error": "On compounds of Ce, Yb and the actinides in our tests, it told rightly whether a magnet has a net moment or is an antiferromagnet in 29 of 41, and gave moments to 30 of 43 that have no magnetic order. Its competing phases and elements may have used any of our builds. Put on one zero, their energies agreed within 0.13 meV per atom in nine of ten, but about one magnetic run in fifty ended in another state."}, "notes": ["The moments are spins alone, and a site's is that within a sphere whose radius is about 0.4 of its atom's shortest bond.", "A label such as Se1 counts that element's sites, in the structure's order.", "A partly filled 5f shell has several states in r²SCAN, and a calculation can end in one that is up to 0.1 eV per atom above the lowest, with another gap and another ranking of the magnetic orders.", "The moments on uranium are the spins alone, without the orbital moment, which opposes the spin and is usually as large or larger. The real moments on uranium, and their order, may be quite different, or they may vanish.", "r²SCAN puts the filled 5f levels of uranium too high and the empty ones too low, so the real gap may be much wider than r²SCAN's."], "caution": "Some of these results are doubtful; see the notes after them.", "structure": {"cell": {"a": 4.246, "b": 14.209, "c": 10.814}, "sites": [["K", "4c", 0, 0.2524, 0.25], ["Ag", "4c", 0, 0.5414, 0.25], ["U", "4a", 0, 0, 0], ["Se", "4c", 0, 0.9296, 0.25], ["Se", "8f", 0, 0.3682, 0.5428]], "relaxed_in": "r²SCAN+rVV10", "starting_structure": "a calculated one from the Open Quantum Materials Database"}, "values": {"magnetic_order": "ferromagnetic", "kind_of_order_is_decided_in_this_method": false, "net_moment_μB_per_formula_unit": 2.0, "magnetisation_T": 0.14, "site_moments_μB": {"U": 2.0, "Se1": -0.05, "Se2": -0.05}, "list_of_orders": [{"order": "parallel spins", "energy_meV_per_magnetic_atom": 0}, {"order": "spins opposed in none of the U–U pairs at 4.25 Å, none at 5.41 Å and all at 7.41 Å", "energy_meV_per_magnetic_atom": 0.0}, {"order": "spins opposed in none of the U–U pairs at 4.25 Å, all at 5.41 Å and all at 7.41 Å", "energy_meV_per_magnetic_atom": 0.8}, {"order": "spins opposed in all of the U–U pairs at 4.25 Å, none at 5.41 Å and half at 7.41 Å", "energy_meV_per_magnetic_atom": 1.1}]}, "ground_state": {"method": "r²SCAN+rVV10", "program": "dft", "energy_above_hull_meV_per_atom": 0}, "notes_on_the_results": {"notes": ["By their coarse meshes of k-points, the list's energies can be several meV off.", "The magnetic order is undecided, since the lowest states are too close to rank with confidence. The values are for one of them.", "This is the lowest state found from 11 collinear starts. The list's distances and energies, per U, are from rougher runs with fewer k-points, on the structure relaxed from parallel spins. In the rougher runs, an opposed order at +0.8 meV per U has a gap in r²SCAN+rVV10 that is 0.40 eV narrower than parallel spins'. The list leaves out further states, from +4.0 up. In the list, the state at +0.8 is a metal.", "Its bands and formation energy have no values with spin–orbit coupling, since the further runs for that didn't find the crystal's gap again, even without the coupling.", "The sizes of their spin moments in μB with the coupling, and in brackets without it, are: U 1.89 (2.02), net 1.91 (2.00) per formula unit."]}}